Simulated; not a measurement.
{"material": "ScRu on InAlAs₂(001)", "family": "metallic compounds on III–V and II–VI semiconductors", "design": {"semiconductor": "InAlAs2", "face": "(001)", "contact": "ScRu"}, "name": "ScRu on InAlAs₂(001)", "semiconductor": "InAlAs2", "semiconductor_face": "(001)", "contact": "ScRu", "contact_structure": "relaxed from COD 1523180", "contact_space_group": "Pm-3m", "spin": "none, so any magnetic order is left out", "terminating_element": null, "segregated_element": null, "method": "Periodic cells of alternating semiconductor and contact, each with two interfaces and its own orientation of the contact, which takes the strain. The learned potential PET-MAD chose each cell's endings and arrangement. Our DFT code then relaxed all but the semiconductor's middle in r²SCAN (PAW, 480 eV). A barrier joins r²SCAN's Fermi level to the bulk's HSE06 band edges through the electrostatic potential in that middle, with spin–orbit coupling in the valence edge. It and the interface energy are means of the cell's two interfaces. The interface energy is against the bulk semiconductor and the strained contact, whose strain energy is the learned potential's, at the chemical potentials given, which are in the middle of any range that is left free, and against the pure element for any added atoms. That with no reservoir has each cell at the potentials that favour it least, of those that the two crystals allow with the difference between the two mixed elements held as given. A relaxation has settled once its forces are under 0.12 eV/Å and the next step promises under 0.03 eV, or once they are under 0.35 eV/Å and two steps have gained under 0.03 eV.", "check_against_measurements": {"summary": "This method failed its comparison with measurements on such contacts. Against 47 published barriers of cleanly laid contacts on III–V crystals, nearly all pure metals and two on an antimony-covered face, it was 0.30 eV off (root mean square), and 0.19 eV too low on average. The difference between two contacts on one crystal was 0.22 eV off, which is worse than the 0.17 eV of predicting none, though the difference between two semiconductors under one metal did beat that. These compounds, the ordered alloys and interface energies are unchecked. So these values are this method's, and aren't known to be a real contact's.", "properties": {}}, "notes": ["arsenic's chemical potential is against its layers as r²SCAN relaxed them, which lie much further apart than in grey arsenic", "every interface is clean and at 0 K; the search lets the outer 3 to 4 Å of each crystal mix, which for a reactive metal can take up most or all of the contact, as that may be only 11 Å thick", "the search is short and can miss the lowest arrangement, and the barriers have no image lowering or band bending", "the k-mesh is shifted to leave out the zone's centre, so states at a band's very edge aren't sampled; a negative barrier means that the Fermi level lies in the band, and its size is rough", "VASP supplied the band edges' small steps from the k-mesh to the true extrema, and the spin–orbit shift", "the two mixed elements' chemical potentials differ as the energies of formation of InAs and AlAs do, or as nearly as the contact allows", "InAlAs₂ is an ordered crystal, which stands for the alloy with equal parts"], "caution": "Some of these results are doubtful; see the notes after them.", "electron_barrier_eV": 0.38, "hole_barrier_eV": 0.98, "hse06_band_gap_eV": 1.36, "interface_energy_J_per_m2": -0.48, "interface_energy_with_no_reservoir_J_per_m2": 0.2, "values_are": "means over the cells", "cells_without_a_result": 0, "barrier_standard_error_eV": 0.08, "barrier_standard_error_is": "from the 0.14 eV by which such a contact's cells usually scatter", "chemical_potentials_against_the_elements_eV": {"In": -0.37, "Al": -0.85, "As": -0.37, "Sc": -0.58, "Ru": -0.58}, "cells": [{"contact_face": "(100)", "contact_strains_percent": [2.9, 2.9], "area_angstrom2": 86.3, "formula": "Al20As47In20Ru32Sc42", "electron_barrier_eV": 0.35, "hole_barrier_eV": 1.01, "interface_energy_J_per_m2": -0.63, "k_mesh": [4, 4, 1], "largest_force_eV_per_angstrom": 0.064, "relaxation_settled": true, "thickest_mixed_layer_angstrom": 2.1, "contact_atoms": 74, "contact_atoms_over_3.6_angstrom_from_the_semiconductors": 45, "structure_from_the_learned_potential": {"lattice_angstrom": [[4.156, 8.311, 0.0], [-8.311, 4.156, 0.0], [3.189, -1.463, 39.827]], "species": ["Sc", "Sc", "Sc", "Sc", "Sc", "Sc", "Sc", "Sc", "Ru", "Ru", "Ru", "Ru", "Ru", "Ru", "Ru", "Ru", "Sc", "Sc", "Sc", "Sc", "Sc", "Sc", "Sc", "Sc", "As", "As", "As", "As", "As", "As", "Sc", "In", "In", "In", "In", "In", "As", "As", "As", "As", "As", "Al", "Al", "Al", "Al", "Al", "As", "As", "As", "As", "As", "In", "In", "In", "In", "In", "As", "As", "As", "As", "As", "Al", "Al", "Al", "Al", "Al", "As", "As", "As", "As", "As", "In", "In", "In", "In", "In", "As", "As", "As", "As", "As", "Al", "Al", "Al", "Al", "Al", "As", "As", "As", "As", "As", "In", "In", "In", "In", "In", "As", "As", "As", "As", "As", "Sc", "Al", "Al", "Al", "Al", "Al", "As", "As", "As", "As", "As", "As", "Sc", "Sc", "Sc", "Sc", "Sc", "Sc", "Sc", "Sc", "Ru", "Ru", "Ru", "Ru", "Ru", "Ru", "Ru", "Ru", "Sc", "Sc", "Sc", "Sc", "Sc", "Sc", "Sc", "Sc", "Ru", "Ru", "Ru", "Ru", "Ru", "Ru", "Ru", "Ru", "Sc", "Sc", "Sc", "Sc", "Sc", "Sc", "Sc", "Sc", "Ru", "Ru", "Ru", "Ru", "Ru", "Ru", "Ru", "Ru"], "cartesian_positions_angstrom": [[-1.795, 1.976, -16.826], [-3.871, 8.224, -16.827], [1.334, 3.027, -16.823], [-2.838, 5.113, -16.812], [0.293, 6.158, -16.784], [-0.757, 9.244, -16.769], [-5.958, 4.06, -16.76], [3.4, 7.177, -16.72], [-0.764, 4.09, -15.209], [-3.873, 3.017, -15.17], [2.352, 5.131, -15.134], [-4.916, 6.123, -15.131], [-2.823, 10.291, -15.108], [-1.798, 7.151, -15.115], [0.27, 0.933, -15.094], [1.336, 8.221, -15.079], [-3.885, 8.201, -13.807], [-1.823, 2.083, -13.773], [1.252, 3.055, -13.755], [-2.794, 5.023, -13.701], [0.258, 6.117, -13.689], [-0.675, 9.25, -13.645], [-5.921, 4.007, -13.639], [3.347, 7.183, -13.532], [0.185, 1.071, -12.403], [-4.842, 6.077, -12.362], [-2.807, 10.216, -12.337], [-1.743, 7.148, -12.216], [2.181, 4.954, -12.182], [1.388, 8.647, -11.901], [-3.942, 8.165, -10.777], [-2.115, 2.506, -10.297], [-1.973, 5.38, -10.239], [1.964, 6.663, -10.186], [-6.343, 5.537, -10.148], [-1.969, 11.084, -9.982], [-4.098, 6.275, -8.707], [-4.192, 10.36, -8.676], [-0.059, 2.088, -8.645], [-0.045, 6.2, -8.604], [-4.075, 2.076, -8.561], [-4.127, 4.174, -7.238], [-4.149, 8.298, -7.242], [-0.043, 0.016, -7.268], [0.065, 4.132, -7.247], [-0.037, 8.295, -7.256], [-6.248, 4.164, -5.941], [-6.202, 8.299, -5.9], [2.05, 8.297, -5.918], [-2.038, 4.168, -5.917], [-2.088, 8.319, -5.907], [-2.078, 10.389, -4.298], [-6.233, 6.233, -4.298], [2.078, 6.233, -4.298], [-2.078, 2.078, -4.298], [-2.078, 6.233, -4.298], [-4.156, 2.078, -2.695], [-4.156, 6.233, -2.695], [-4.156, 10.389, -2.695], [0.0, 2.078, -2.695], [0.0, 6.233, -2.695], [-4.156, 4.156, -1.348], [-4.156, 8.311, -1.348], [0.0, 0.0, -1.348], [0.0, 4.156, -1.348], [0.0, 8.311, -1.348], [-6.233, 4.156, 0.0], [-6.233, 8.311, 0.0], [2.078, 8.311, 0.0], [-2.078, 4.156, 0.0], [-2.078, 8.311, 0.0], [-2.078, 10.389, 1.603], [-6.233, 6.233, 1.603], [2.078, 6.233, 1.603], [-2.078, 2.078, 1.603], [-2.078, 6.233, 1.603], [-4.156, 2.078, 3.206], [-4.156, 6.233, 3.206], [-4.156, 10.389, 3.206], [0.0, 2.078, 3.206], [0.0, 6.233, 3.206], [-4.156, 4.156, 4.554], [-4.156, 8.311, 4.554], [0.0, 0.0, 4.554], [0.0, 4.156, 4.554], [0.0, 8.311, 4.554], [-6.247, 4.147, 5.928], [-6.234, 8.236, 5.918], [2.106, 8.254, 5.902], [-2.078, 4.174, 5.935], [-2.093, 8.368, 5.903], [-1.85, 2.041, 7.439], [-2.15, 6.308, 7.472], [2.058, 6.147, 7.479], [-6.261, 6.173, 7.566], [-2.176, 10.412, 7.571], [-4.01, 2.007, 9.029], [-0.081, 6.382, 9.047], [-4.179, 6.28, 9.145], [-4.277, 10.388, 9.316], [0.052, 2.107, 9.322], [1.657, 7.974, 10.279], [-3.827, 4.149, 10.346], [0.037, 4.415, 10.462], [-4.721, 8.202, 10.727], [-8.036, 4.206, 10.882], [-1.272, 9.483, 10.89], [-5.782, 3.506, 11.644], [1.722, 5.673, 11.941], [-1.882, 4.378, 12.004], [-2.755, 8.004, 12.185], [-6.007, 6.634, 12.386], [0.551, 8.982, 12.446], [-0.656, 6.718, 13.475], [-3.817, 5.667, 13.606], [2.6, 7.786, 13.633], [0.317, 3.622, 13.678], [-4.812, 8.838, 13.755], [-1.704, 10.015, 13.79], [-6.972, 4.644, 13.806], [-2.682, 2.611, 13.885], [-2.718, 7.786, 15.049], [1.393, 5.733, 15.043], [0.376, 8.795, 15.124], [-1.708, 4.725, 15.105], [-5.862, 6.761, 15.14], [-0.672, 1.567, 15.247], [-3.789, 10.916, 15.253], [-4.809, 3.674, 15.253], [-0.671, 6.761, 16.691], [-3.77, 5.743, 16.764], [2.42, 7.782, 16.796], [0.375, 3.674, 16.789], [-4.83, 8.824, 16.812], [-1.704, 9.848, 16.849], [-6.906, 4.699, 16.872], [-2.746, 2.605, 16.889], [-3.793, 10.908, 18.375], [-2.744, 7.789, 18.304], [0.364, 8.823, 18.321], [1.401, 5.722, 18.304], [-5.862, 6.761, 18.307], [-4.826, 3.64, 18.369], [-1.704, 4.692, 18.319], [-0.674, 1.564, 18.362], [-4.829, 8.835, 19.922], [-3.786, 5.719, 19.898], [-0.676, 6.76, 19.878], [0.364, 3.647, 19.907], [-6.907, 4.677, 19.932], [-1.712, 9.87, 19.958], [-2.756, 2.603, 19.958], [2.436, 7.793, 19.927], [-3.796, 10.907, 21.533], [-2.755, 7.798, 21.508], [0.361, 8.833, 21.536], [1.401, 5.717, 21.509], [-5.87, 6.755, 21.478], [-4.835, 3.631, 21.546], [-1.717, 4.675, 21.511], [-0.683, 1.557, 21.5]]}, "structure_relaxed_in_r2scan": {"lattice_angstrom": [[4.156, 8.311, 0.0], [-8.311, 4.156, 0.0], [3.201, -1.461, 39.79]], "species": ["Sc", "Sc", "Sc", "Sc", "Sc", "Sc", "Sc", "Sc", "Ru", "Ru", "Ru", "Ru", "Ru", "Ru", "Ru", "Ru", "Sc", "Sc", "Sc", "Sc", "Sc", "Sc", "Sc", "Sc", "As", "As", "As", "As", "As", "As", "Sc", "In", "In", "In", "In", "In", "As", "As", "As", "As", "As", "Al", "Al", "Al", "Al", "Al", "As", "As", "As", "As", "As", "In", "In", "In", "In", "In", "As", "As", "As", "As", "As", "Al", "Al", "Al", "Al", "Al", "As", "As", "As", "As", "As", "In", "In", "In", "In", "In", "As", "As", "As", "As", "As", "Al", "Al", "Al", "Al", "Al", "As", "As", "As", "As", "As", "In", "In", "In", "In", "In", "As", "As", "As", "As", "As", "Sc", "Al", "Al", "Al", "Al", "Al", "As", "As", "As", "As", "As", "As", "Sc", "Sc", "Sc", "Sc", "Sc", "Sc", "Sc", "Sc", "Ru", "Ru", "Ru", "Ru", "Ru", "Ru", "Ru", "Ru", "Sc", "Sc", "Sc", "Sc", "Sc", "Sc", "Sc", "Sc", "Ru", "Ru", "Ru", "Ru", "Ru", "Ru", "Ru", "Ru", "Sc", "Sc", "Sc", "Sc", "Sc", "Sc", "Sc", "Sc", "Ru", "Ru", "Ru", "Ru", "Ru", "Ru", "Ru", "Ru"], "cartesian_positions_angstrom": [[-1.795, 1.975, -16.83], [-3.876, 8.221, -16.837], [1.339, 3.02, -16.808], [-2.856, 5.118, -16.82], [0.288, 6.153, -16.793], [-0.778, 9.249, -16.779], [-5.967, 4.062, -16.766], [3.413, 7.167, -16.734], [-0.77, 4.084, -15.194], [-3.887, 3.026, -15.17], [2.34, 5.126, -15.122], [-4.927, 6.118, -15.125], [-2.819, 10.302, -15.111], [-1.786, 7.154, -15.114], [0.263, 0.94, -15.088], [1.335, 8.224, -15.101], [-3.881, 8.203, -13.814], [-1.831, 2.079, -13.787], [1.249, 3.044, -13.714], [-2.801, 5.017, -13.718], [0.257, 6.11, -13.675], [-0.684, 9.261, -13.646], [-5.931, 4.02, -13.63], [3.362, 7.19, -13.532], [0.132, 1.082, -12.321], [-4.821, 6.071, -12.345], [-2.811, 10.216, -12.312], [-1.734, 7.14, -12.2], [2.185, 4.971, -12.173], [1.352, 8.628, -11.906], [-3.936, 8.156, -10.794], [-2.076, 2.504, -10.348], [-1.984, 5.358, -10.255], [1.939, 6.657, -10.179], [-6.322, 5.524, -10.121], [-1.976, 11.084, -9.955], [-4.089, 6.28, -8.675], [-4.208, 10.362, -8.644], [-0.054, 2.089, -8.621], [-0.067, 6.204, -8.579], [-4.055, 2.058, -8.571], [-4.121, 4.159, -7.254], [-4.151, 8.302, -7.237], [-0.04, 0.02, -7.26], [0.062, 4.132, -7.244], [-0.04, 8.3, -7.256], [-6.237, 4.162, -5.928], [-6.206, 8.3, -5.881], [2.048, 8.298, -5.9], [-2.042, 4.167, -5.899], [-2.09, 8.324, -5.888], [-2.078, 10.389, -4.298], [-6.233, 6.233, -4.298], [2.078, 6.233, -4.298], [-2.078, 2.078, -4.298], [-2.078, 6.233, -4.298], [-4.156, 2.078, -2.695], [-4.156, 6.233, -2.695], [-4.156, 10.389, -2.695], [0.0, 2.078, -2.695], [0.0, 6.233, -2.695], [-4.156, 4.156, -1.348], [-4.156, 8.311, -1.348], [0.0, 0.0, -1.348], [0.0, 4.156, -1.348], [0.0, 8.311, -1.348], [-6.233, 4.156, 0.0], [-6.233, 8.311, 0.0], [2.078, 8.311, 0.0], [-2.078, 4.156, 0.0], [-2.078, 8.311, 0.0], [-2.078, 10.389, 1.603], [-6.233, 6.233, 1.603], [2.078, 6.233, 1.603], [-2.078, 2.078, 1.603], [-2.078, 6.233, 1.603], [-4.156, 2.078, 3.206], [-4.156, 6.233, 3.206], [-4.156, 10.389, 3.206], [0.0, 2.078, 3.206], [0.0, 6.233, 3.206], [-4.156, 4.156, 4.554], [-4.156, 8.311, 4.554], [0.0, 0.0, 4.554], [0.0, 4.156, 4.554], [0.0, 8.311, 4.554], [-6.248, 4.15, 5.914], [-6.235, 8.24, 5.908], [2.102, 8.259, 5.891], [-2.08, 4.173, 5.927], [-2.091, 8.372, 5.885], [-1.861, 2.039, 7.453], [-2.157, 6.317, 7.479], [2.072, 6.152, 7.491], [-6.278, 6.175, 7.579], [-2.174, 10.415, 7.565], [-4.04, 2.01, 9.012], [-0.076, 6.363, 9.028], [-4.194, 6.302, 9.156], [-4.244, 10.371, 9.288], [0.031, 2.086, 9.333], [1.635, 8.025, 10.31], [-3.84, 4.154, 10.348], [0.043, 4.397, 10.457], [-4.726, 8.22, 10.755], [-8.062, 4.168, 10.914], [-1.253, 9.469, 10.929], [-5.79, 3.499, 11.639], [1.728, 5.689, 11.898], [-1.884, 4.388, 11.968], [-2.756, 8.006, 12.19], [-6.018, 6.628, 12.35], [0.558, 8.983, 12.458], [-0.653, 6.714, 13.492], [-3.81, 5.682, 13.612], [2.61, 7.806, 13.642], [0.308, 3.6, 13.684], [-4.824, 8.845, 13.763], [-1.706, 10.022, 13.787], [-6.954, 4.654, 13.822], [-2.66, 2.625, 13.868], [-2.722, 7.789, 15.062], [1.398, 5.728, 15.053], [0.386, 8.796, 15.112], [-1.701, 4.722, 15.122], [-5.866, 6.76, 15.137], [-0.662, 1.563, 15.236], [-3.793, 10.919, 15.236], [-4.803, 3.683, 15.237], [-0.663, 6.762, 16.725], [-3.77, 5.746, 16.779], [2.42, 7.789, 16.809], [0.379, 3.668, 16.806], [-4.826, 8.823, 16.825], [-1.692, 9.842, 16.851], [-6.895, 4.712, 16.885], [-2.749, 2.596, 16.884], [-3.782, 10.918, 18.362], [-2.747, 7.794, 18.296], [0.373, 8.827, 18.313], [1.41, 5.724, 18.294], [-5.858, 6.77, 18.312], [-4.827, 3.64, 18.353], [-1.705, 4.686, 18.305], [-0.673, 1.566, 18.352], [-4.819, 8.838, 19.91], [-3.764, 5.724, 19.89], [-0.672, 6.764, 19.868], [0.359, 3.665, 19.896], [-6.898, 4.677, 19.922], [-1.698, 9.852, 19.939], [-2.761, 2.603, 19.938], [2.422, 7.788, 19.914], [-3.79, 10.909, 21.524], [-2.756, 7.801, 21.503], [0.368, 8.839, 21.517], [1.414, 5.712, 21.494], [-5.865, 6.758, 21.468], [-4.828, 3.642, 21.525], [-1.715, 4.674, 21.495], [-0.674, 1.56, 21.487]]}}, {"contact_face": "(100)", "contact_strains_percent": [-3.0, -3.0], "area_angstrom2": 86.3, "formula": "Al20As47In20Ru36Sc44", "electron_barrier_eV": 0.34, "hole_barrier_eV": 1.02, "interface_energy_J_per_m2": -0.49, "k_mesh": [4, 4, 1], "largest_force_eV_per_angstrom": 0.073, "relaxation_settled": true, "thickest_mixed_layer_angstrom": 2.8, "contact_atoms": 80, "contact_atoms_over_3.6_angstrom_from_the_semiconductors": 48, "structure_from_the_learned_potential": {"lattice_angstrom": [[4.156, 8.311, 0.0], [-8.311, 4.156, 0.0], [2.073, -3.234, 40.174]], "species": ["Sc", "Sc", "Sc", "Sc", "Sc", "Sc", "Sc", "Sc", "Sc", "Ru", "Ru", "Ru", "Ru", "Ru", "Ru", "Ru", "Ru", "Ru", "As", "As", "As", "Sc", "Sc", "Sc", "Sc", "Sc", "Sc", "As", "As", "As", "Sc", "In", "In", "In", "In", "In", "As", "As", "As", "As", "As", "Al", "Al", "Al", "Al", "Al", "As", "As", "As", "As", "As", "In", "In", "In", "In", "In", "As", "As", "As", "As", "As", "Al", "Al", "Al", "Al", "Al", "As", "As", "As", "As", "As", "In", "In", "In", "In", "In", "As", "As", "As", "As", "As", "Al", "Al", "Al", "Al", "Al", "As", "As", "As", "As", "As", "In", "In", "In", "In", "In", "As", "As", "As", "As", "As", "Al", "Al", "Al", "Al", "Sc", "Al", "As", "As", "As", "As", "As", "As", "Sc", "Sc", "Sc", "Sc", "Sc", "Sc", "Sc", "Sc", "Sc", "Ru", "Ru", "Ru", "Ru", "Ru", "Ru", "Ru", "Ru", "Ru", "Sc", "Sc", "Sc", "Sc", "Sc", "Sc", "Sc", "Sc", "Sc", "Ru", "Ru", "Ru", "Ru", "Ru", "Ru", "Ru", "Ru", "Ru", "Sc", "Sc", "Sc", "Sc", "Sc", "Sc", "Sc", "Sc", "Sc", "Ru", "Ru", "Ru", "Ru", "Ru", "Ru", "Ru", "Ru", "Ru"], "cartesian_positions_angstrom": [[-2.101, 8.796, -16.656], [-6.282, 7.379, -16.662], [0.665, 7.417, -16.574], [-3.505, 5.974, -16.527], [-2.114, 1.857, -16.496], [-0.738, 4.601, -16.512], [-4.874, 10.209, -16.546], [-7.643, 4.648, -16.506], [-4.865, 3.23, -16.485], [-4.212, 8.104, -14.987], [1.386, 5.345, -14.906], [-1.418, 6.744, -14.86], [-5.555, 5.328, -14.826], [-0.001, 2.565, -14.821], [-2.821, 10.859, -14.807], [-0.063, 9.413, -14.715], [-2.785, 3.987, -14.688], [2.734, 8.053, -14.761], [-2.198, 8.785, -13.761], [-6.244, 7.4, -13.74], [0.614, 7.313, -13.582], [-2.095, 1.807, -13.326], [-4.954, 3.21, -13.232], [-0.494, 4.701, -13.258], [-3.558, 6.269, -13.239], [-7.552, 4.743, -13.181], [-4.882, 10.011, -13.212], [-2.705, 4.017, -11.805], [2.793, 8.224, -11.48], [-2.585, 8.445, -11.332], [0.115, 8.179, -10.896], [-6.195, 6.042, -10.544], [-2.374, 11.067, -10.403], [2.271, 5.506, -10.327], [-2.228, 6.068, -10.056], [-1.92, 2.132, -9.948], [0.084, 6.29, -8.765], [-0.132, 10.299, -8.781], [0.224, 2.147, -8.561], [-4.317, 6.204, -8.569], [-4.173, 10.425, -8.533], [-4.172, 4.086, -7.29], [-4.114, 8.332, -7.245], [-0.024, 0.029, -7.218], [0.044, 4.21, -7.249], [-0.017, 8.335, -7.262], [-6.229, 4.135, -5.912], [-6.203, 8.339, -5.909], [2.047, 8.328, -5.912], [-2.072, 4.156, -5.956], [-2.061, 8.288, -5.904], [-2.078, 10.389, -4.298], [-6.233, 6.233, -4.298], [2.078, 6.233, -4.298], [-2.078, 2.078, -4.298], [-2.078, 6.233, -4.298], [-4.156, 2.078, -2.695], [-4.156, 6.233, -2.695], [-4.156, 10.389, -2.695], [0.0, 2.078, -2.695], [0.0, 6.233, -2.695], [-4.156, 4.156, -1.348], [-4.156, 8.311, -1.348], [0.0, 0.0, -1.348], [0.0, 4.156, -1.348], [0.0, 8.311, -1.348], [-6.233, 4.156, 0.0], [-6.233, 8.311, 0.0], [2.078, 8.311, 0.0], [-2.078, 4.156, 0.0], [-2.078, 8.311, 0.0], [-2.078, 10.389, 1.603], [-6.233, 6.233, 1.603], [2.078, 6.233, 1.603], [-2.078, 2.078, 1.603], [-2.078, 6.233, 1.603], [-4.156, 2.078, 3.206], [-4.156, 6.233, 3.206], [-4.156, 10.389, 3.206], [0.0, 2.078, 3.206], [0.0, 6.233, 3.206], [-4.156, 4.156, 4.554], [-4.156, 8.311, 4.554], [0.0, 0.0, 4.554], [0.0, 4.156, 4.554], [0.0, 8.311, 4.554], [-6.231, 4.136, 5.946], [-6.214, 8.314, 5.878], [2.068, 8.297, 5.845], [-2.084, 4.226, 5.968], [-2.082, 8.261, 5.949], [-2.098, 2.048, 7.4], [2.18, 6.248, 7.438], [-6.172, 6.27, 7.484], [-2.128, 10.334, 7.525], [-2.096, 6.278, 7.688], [-0.016, 2.124, 8.946], [0.021, 10.241, 9.066], [0.175, 6.246, 9.201], [-4.171, 10.313, 9.176], [-4.25, 6.17, 9.283], [-7.998, 4.21, 10.23], [-0.41, 4.097, 10.352], [-4.153, 3.972, 10.356], [0.431, 8.368, 10.572], [2.333, 5.921, 11.199], [-4.866, 6.63, 11.737], [2.638, 8.588, 11.767], [-6.117, 3.944, 11.856], [-2.296, 4.426, 11.894], [1.175, 3.565, 12.076], [-3.708, 9.023, 12.42], [-0.656, 7.485, 12.534], [-1.427, 9.787, 13.806], [-1.451, 2.598, 13.844], [-4.159, 4.166, 13.861], [-2.833, 6.859, 13.886], [-4.18, 11.23, 13.926], [-0.081, 5.36, 13.978], [-6.886, 5.612, 13.986], [1.366, 8.241, 14.078], [-5.599, 8.371, 14.184], [-3.463, 9.046, 15.426], [-0.753, 7.61, 15.423], [-3.495, 2.088, 15.426], [-6.249, 3.481, 15.495], [-4.868, 6.218, 15.499], [-2.113, 4.801, 15.502], [2.04, 6.242, 15.557], [-0.683, 0.707, 15.561], [0.615, 3.432, 15.606], [-1.41, 9.694, 17.1], [-2.796, 6.943, 17.124], [-4.18, 4.151, 17.149], [-4.171, 11.085, 17.178], [-1.436, 2.751, 17.179], [-0.05, 5.546, 17.183], [1.337, 8.306, 17.202], [-6.937, 5.542, 17.217], [-5.554, 8.327, 17.245], [-0.737, 7.624, 18.751], [2.046, 6.241, 18.795], [-3.476, 9.015, 18.762], [-2.114, 4.849, 18.763], [0.653, 3.461, 18.798], [-4.868, 6.236, 18.772], [-3.502, 2.075, 18.765], [-0.723, 0.691, 18.807], [-6.26, 3.46, 18.776], [-0.037, 5.544, 20.381], [-5.575, 8.318, 20.412], [-2.804, 6.933, 20.385], [-1.423, 2.769, 20.41], [-6.958, 5.544, 20.422], [-4.19, 4.158, 20.369], [1.351, 8.313, 20.419], [-4.188, 11.09, 20.416], [-1.414, 9.706, 20.388], [-0.73, 7.648, 22.021], [2.056, 6.252, 22.045], [-3.488, 9.021, 22.031], [-2.115, 4.855, 22.008], [0.652, 3.449, 22.042], [-4.886, 6.248, 22.026], [-3.495, 2.058, 22.035], [-0.729, 0.69, 22.073], [-6.289, 3.458, 22.036]]}, "structure_relaxed_in_r2scan": {"lattice_angstrom": [[4.156, 8.311, 0.0], [-8.311, 4.156, 0.0], [2.077, -3.232, 40.229]], "species": ["Sc", "Sc", "Sc", "Sc", "Sc", "Sc", "Sc", "Sc", "Sc", "Ru", "Ru", "Ru", "Ru", "Ru", "Ru", "Ru", "Ru", "Ru", "As", "As", "As", "Sc", "Sc", "Sc", "Sc", "Sc", "Sc", "As", "As", "As", "Sc", "In", "In", "In", "In", "In", "As", "As", "As", "As", "As", "Al", "Al", "Al", "Al", "Al", "As", "As", "As", "As", "As", "In", "In", "In", "In", "In", "As", "As", "As", "As", "As", "Al", "Al", "Al", "Al", "Al", "As", "As", "As", "As", "As", "In", "In", "In", "In", "In", "As", "As", "As", "As", "As", "Al", "Al", "Al", "Al", "Al", "As", "As", "As", "As", "As", "In", "In", "In", "In", "In", "As", "As", "As", "As", "As", "Al", "Al", "Al", "Al", "Sc", "Al", "As", "As", "As", "As", "As", "As", "Sc", "Sc", "Sc", "Sc", "Sc", "Sc", "Sc", "Sc", "Sc", "Ru", "Ru", "Ru", "Ru", "Ru", "Ru", "Ru", "Ru", "Ru", "Sc", "Sc", "Sc", "Sc", "Sc", "Sc", "Sc", "Sc", "Sc", "Ru", "Ru", "Ru", "Ru", "Ru", "Ru", "Ru", "Ru", "Ru", "Sc", "Sc", "Sc", "Sc", "Sc", "Sc", "Sc", "Sc", "Sc", "Ru", "Ru", "Ru", "Ru", "Ru", "Ru", "Ru", "Ru", "Ru"], "cartesian_positions_angstrom": [[-2.104, 8.786, -16.648], [-6.279, 7.383, -16.673], [0.658, 7.413, -16.56], [-3.504, 5.97, -16.534], [-2.119, 1.853, -16.501], [-0.752, 4.604, -16.53], [-4.87, 10.217, -16.56], [-7.645, 4.646, -16.523], [-4.866, 3.225, -16.481], [-4.224, 8.106, -14.981], [1.396, 5.333, -14.926], [-1.43, 6.727, -14.83], [-5.554, 5.332, -14.829], [-0.0, 2.564, -14.846], [-2.83, 10.881, -14.791], [-0.052, 9.408, -14.694], [-2.779, 3.971, -14.7], [2.764, 8.057, -14.734], [-2.215, 8.799, -13.78], [-6.249, 7.416, -13.742], [0.638, 7.285, -13.602], [-2.072, 1.824, -13.323], [-4.954, 3.185, -13.215], [-0.463, 4.7, -13.255], [-3.583, 6.277, -13.218], [-7.512, 4.779, -13.162], [-4.873, 9.981, -13.178], [-2.689, 4.039, -11.804], [2.82, 8.223, -11.492], [-2.628, 8.416, -11.333], [0.102, 8.175, -10.992], [-6.212, 6.067, -10.56], [-2.371, 11.067, -10.432], [2.252, 5.512, -10.316], [-2.257, 6.07, -10.024], [-1.931, 2.128, -9.963], [0.077, 6.286, -8.748], [-0.134, 10.294, -8.762], [0.205, 2.132, -8.538], [-4.351, 6.207, -8.534], [-4.166, 10.418, -8.531], [-4.177, 4.087, -7.288], [-4.113, 8.332, -7.239], [-0.039, 0.016, -7.221], [0.027, 4.198, -7.248], [-0.017, 8.326, -7.272], [-6.237, 4.137, -5.898], [-6.213, 8.335, -5.895], [2.04, 8.32, -5.895], [-2.082, 4.156, -5.936], [-2.057, 8.297, -5.889], [-2.078, 10.389, -4.298], [-6.233, 6.233, -4.298], [2.078, 6.233, -4.298], [-2.078, 2.078, -4.298], [-2.078, 6.233, -4.298], [-4.156, 2.078, -2.695], [-4.156, 6.233, -2.695], [-4.156, 10.389, -2.695], [0.0, 2.078, -2.695], [0.0, 6.233, -2.695], [-4.156, 4.156, -1.348], [-4.156, 8.311, -1.348], [0.0, 0.0, -1.348], [0.0, 4.156, -1.348], [0.0, 8.311, -1.348], [-6.233, 4.156, 0.0], [-6.233, 8.311, 0.0], [2.078, 8.311, 0.0], [-2.078, 4.156, 0.0], [-2.078, 8.311, 0.0], [-2.078, 10.389, 1.603], [-6.233, 6.233, 1.603], [2.078, 6.233, 1.603], [-2.078, 2.078, 1.603], [-2.078, 6.233, 1.603], [-4.156, 2.078, 3.206], [-4.156, 6.233, 3.206], [-4.156, 10.389, 3.206], [0.0, 2.078, 3.206], [0.0, 6.233, 3.206], [-4.156, 4.156, 4.554], [-4.156, 8.311, 4.554], [0.0, 0.0, 4.554], [0.0, 4.156, 4.554], [0.0, 8.311, 4.554], [-6.23, 4.142, 5.931], [-6.215, 8.325, 5.867], [2.069, 8.292, 5.836], [-2.088, 4.23, 5.95], [-2.085, 8.264, 5.926], [-2.102, 2.048, 7.392], [2.183, 6.249, 7.455], [-6.176, 6.28, 7.482], [-2.116, 10.335, 7.52], [-2.117, 6.283, 7.687], [-0.022, 2.131, 8.928], [0.024, 10.219, 9.052], [0.148, 6.242, 9.156], [-4.156, 10.314, 9.158], [-4.262, 6.166, 9.276], [-8.012, 4.215, 10.218], [-0.398, 4.11, 10.34], [-4.168, 3.951, 10.338], [0.45, 8.337, 10.554], [2.338, 5.926, 11.219], [-4.889, 6.619, 11.736], [2.626, 8.602, 11.744], [-6.117, 3.958, 11.809], [-2.316, 4.441, 11.833], [1.162, 3.56, 12.078], [-3.71, 9.023, 12.399], [-0.67, 7.47, 12.488], [-1.424, 9.794, 13.782], [-1.472, 2.59, 13.798], [-4.151, 4.164, 13.848], [-2.824, 6.847, 13.886], [-4.202, 11.24, 13.919], [-0.067, 5.362, 13.99], [-6.875, 5.604, 13.988], [1.353, 8.227, 14.055], [-5.605, 8.377, 14.177], [-3.471, 9.051, 15.418], [-0.756, 7.61, 15.436], [-3.5, 2.08, 15.409], [-6.241, 3.491, 15.474], [-4.854, 6.233, 15.518], [-2.114, 4.783, 15.489], [2.032, 6.248, 15.575], [-0.691, 0.722, 15.533], [0.629, 3.423, 15.6], [-1.419, 9.708, 17.087], [-2.794, 6.937, 17.118], [-4.176, 4.147, 17.135], [-4.169, 11.107, 17.167], [-1.428, 2.744, 17.16], [-0.06, 5.533, 17.18], [1.335, 8.306, 17.194], [-6.936, 5.544, 17.209], [-5.553, 8.337, 17.234], [-0.742, 7.625, 18.766], [2.042, 6.243, 18.811], [-3.474, 9.026, 18.768], [-2.115, 4.842, 18.791], [0.662, 3.461, 18.821], [-4.866, 6.238, 18.792], [-3.502, 2.071, 18.781], [-0.729, 0.698, 18.827], [-6.258, 3.469, 18.804], [-0.041, 5.542, 20.407], [-5.562, 8.323, 20.433], [-2.805, 6.941, 20.403], [-1.42, 2.761, 20.425], [-6.957, 5.549, 20.443], [-4.183, 4.159, 20.392], [1.343, 8.303, 20.435], [-4.189, 11.093, 20.432], [-1.415, 9.7, 20.402], [-0.73, 7.645, 22.054], [2.052, 6.247, 22.073], [-3.488, 9.028, 22.056], [-2.108, 4.854, 22.04], [0.652, 3.451, 22.058], [-4.888, 6.259, 22.059], [-3.488, 2.055, 22.062], [-0.735, 0.689, 22.088], [-6.287, 3.462, 22.059]]}}, {"contact_face": "(110)", "contact_strains_percent": [2.9, -3.0], "area_angstrom2": 86.3, "formula": "Al19As43In21Ru27Sc36", "electron_barrier_eV": 0.45, "hole_barrier_eV": 0.91, "interface_energy_J_per_m2": -0.31, "rough_electron_barriers_at_the_semiconductors_upper_and_lower_faces_from_the_field_in_its_middle_eV": [0.27, 0.64], "k_mesh": [4, 4, 1], "largest_force_eV_per_angstrom": 0.078, "relaxation_settled": true, "thickest_mixed_layer_angstrom": 2.7, "contact_atoms": 63, "contact_atoms_over_3.6_angstrom_from_the_semiconductors": 25, "structure_from_the_learned_potential": {"lattice_angstrom": [[4.156, 8.311, 0.0], [-8.311, 4.156, 0.0], [1.186, -1.568, 36.206]], "species": ["Sc", "Sc", "Sc", "Sc", "Sc", "Sc", "Ru", "Ru", "Ru", "Ru", "Ru", "Ru", "Sc", "Sc", "As", "Ru", "As", "Sc", "Sc", "As", "Sc", "As", "Sc", "Ru", "As", "In", "In", "In", "In", "In", "In", "As", "As", "As", "As", "As", "Al", "Al", "Al", "Al", "Al", "As", "As", "As", "As", "As", "In", "In", "In", "In", "In", "As", "As", "As", "As", "As", "Al", "Al", "Al", "Al", "Al", "As", "As", "As", "As", "As", "In", "In", "In", "In", "In", "As", "As", "As", "As", "As", "Al", "Al", "Al", "Al", "Al", "As", "As", "As", "As", "As", "In", "In", "In", "In", "In", "As", "As", "As", "As", "Sc", "As", "Al", "Al", "Al", "Ru", "Sc", "Sc", "Sc", "As", "As", "Al", "Sc", "As", "Sc", "Ru", "Sc", "Ru", "Ru", "Ru", "Ru", "Ru", "Sc", "Sc", "Sc", "Sc", "Sc", "Sc", "Sc", "Sc", "Sc", "Sc", "Sc", "Ru", "Ru", "Ru", "Ru", "Ru", "Ru", "Sc", "Sc", "Sc", "Sc", "Sc", "Sc", "Ru", "Ru", "Ru", "Ru", "Ru", "Ru"], "cartesian_positions_angstrom": [[1.125, 4.595, -15.338], [-1.065, 0.534, -15.344], [-6.548, 3.221, -15.306], [-1.72, 6.04, -15.302], [-3.722, 1.864, -15.31], [-4.537, 7.428, -15.264], [0.688, 7.42, -15.179], [-6.899, 5.983, -15.096], [-4.788, 10.172, -15.112], [-4.125, 4.651, -15.08], [-1.329, 3.31, -15.092], [-2.062, 8.812, -15.051], [2.034, 6.69, -13.103], [-5.641, 5.132, -12.948], [-4.033, 12.276, -13.004], [1.746, 9.547, -12.931], [-0.15, 5.122, -13.01], [0.015, 2.489, -12.928], [-0.756, 7.9, -12.943], [-0.757, 10.661, -12.932], [-2.662, 4.004, -12.893], [-3.446, 6.756, -12.854], [-3.485, 9.528, -12.828], [-5.887, 8.065, -12.724], [1.139, 8.072, -10.993], [-6.192, 6.666, -10.298], [2.22, 5.643, -10.285], [-2.074, 2.266, -10.315], [-6.151, 3.521, -10.188], [-2.132, 5.398, -10.117], [-1.568, 8.646, -10.123], [-4.007, 10.414, -8.746], [0.012, 2.109, -8.674], [-4.152, 2.158, -8.612], [0.053, 6.093, -8.625], [-4.159, 6.29, -8.584], [-4.243, 4.221, -7.189], [-4.053, 8.372, -7.261], [-0.042, -0.003, -7.34], [-0.003, 4.106, -7.198], [0.044, 8.273, -7.298], [-6.318, 4.157, -5.899], [-6.179, 8.321, -5.924], [2.09, 8.309, -5.931], [-2.112, 4.148, -5.898], [-2.009, 8.312, -5.906], [-2.078, 10.389, -4.298], [-6.233, 6.233, -4.298], [2.078, 6.233, -4.298], [-2.078, 2.078, -4.298], [-2.078, 6.233, -4.298], [-4.156, 2.078, -2.695], [-4.156, 6.233, -2.695], [-4.156, 10.389, -2.695], [0.0, 2.078, -2.695], [0.0, 6.233, -2.695], [-4.156, 4.156, -1.348], [-4.156, 8.311, -1.348], [0.0, 0.0, -1.348], [0.0, 4.156, -1.348], [0.0, 8.311, -1.348], [-6.233, 4.156, 0.0], [-6.233, 8.311, 0.0], [2.078, 8.311, 0.0], [-2.078, 4.156, 0.0], [-2.078, 8.311, 0.0], [-2.078, 10.389, 1.603], [-6.233, 6.233, 1.603], [2.078, 6.233, 1.603], [-2.078, 2.078, 1.603], [-2.078, 6.233, 1.603], [-4.156, 2.078, 3.206], [-4.156, 6.233, 3.206], [-4.156, 10.389, 3.206], [0.0, 2.078, 3.206], [0.0, 6.233, 3.206], [-4.156, 4.156, 4.554], [-4.156, 8.311, 4.554], [0.0, 0.0, 4.554], [0.0, 4.156, 4.554], [0.0, 8.311, 4.554], [-6.23, 4.176, 5.927], [-6.24, 8.52, 5.937], [2.068, 8.238, 5.966], [-2.067, 4.144, 5.875], [-2.084, 8.12, 5.89], [-2.017, 10.23, 7.306], [-6.129, 6.421, 7.361], [-2.043, 2.078, 7.469], [-2.112, 6.072, 7.623], [1.973, 6.291, 7.848], [-4.206, 2.262, 9.028], [0.147, 2.059, 9.076], [-4.188, 6.237, 9.195], [-3.913, 10.303, 9.261], [-6.12, 4.187, 9.466], [-0.255, 5.855, 9.509], [0.37, 8.252, 9.803], [3.165, 8.32, 9.863], [-3.08, 8.192, 10.64], [-0.938, 7.377, 11.725], [0.54, 2.227, 11.756], [-0.922, 10.046, 11.848], [-3.575, 5.673, 11.908], [-2.41, 3.176, 12.022], [-6.04, 4.243, 12.122], [-0.461, 4.961, 12.129], [-4.116, 10.891, 12.14], [-5.45, 7.961, 12.249], [1.722, 8.655, 12.32], [0.91, 3.751, 13.977], [-2.374, 7.925, 14.039], [-2.548, 10.717, 14.134], [-1.938, 5.158, 14.131], [0.133, 9.272, 14.207], [-4.752, 6.499, 14.197], [2.994, 7.914, 14.304], [0.476, 6.56, 14.297], [-4.258, 3.736, 14.341], [-1.45, 2.432, 14.439], [-7.091, 5.104, 14.483], [-5.05, 9.348, 14.501], [-0.496, 4.51, 16.518], [1.549, 8.625, 16.537], [-3.253, 5.854, 16.466], [-1.232, 9.961, 16.472], [-6.049, 7.232, 16.55], [-3.953, 11.38, 16.578], [1.888, 5.88, 16.548], [-0.146, 1.712, 16.576], [-0.888, 7.233, 16.443], [-2.93, 3.071, 16.515], [-3.616, 8.587, 16.479], [-5.667, 4.461, 16.52], [-1.542, 2.411, 18.773], [0.506, 6.551, 18.757], [-4.323, 3.754, 18.752], [-2.245, 7.909, 18.747], [-7.083, 5.161, 18.765], [-5.012, 9.302, 18.746], [0.876, 3.787, 18.776], [2.951, 7.946, 18.74], [-1.902, 5.16, 18.78], [0.178, 9.311, 18.759], [-4.651, 6.532, 18.733], [-2.582, 10.673, 18.769]]}, "structure_relaxed_in_r2scan": {"lattice_angstrom": [[4.156, 8.311, 0.0], [-8.311, 4.156, 0.0], [1.186, -1.575, 36.237]], "species": ["Sc", "Sc", "Sc", "Sc", "Sc", "Sc", "Ru", "Ru", "Ru", "Ru", "Ru", "Ru", "Sc", "Sc", "As", "Ru", "As", "Sc", "Sc", "As", "Sc", "As", "Sc", "Ru", "As", "In", "In", "In", "In", "In", "In", "As", "As", "As", "As", "As", "Al", "Al", "Al", "Al", "Al", "As", "As", "As", "As", "As", "In", "In", "In", "In", "In", "As", "As", "As", "As", "As", "Al", "Al", "Al", "Al", "Al", "As", "As", "As", "As", "As", "In", "In", "In", "In", "In", "As", "As", "As", "As", "As", "Al", "Al", "Al", "Al", "Al", "As", "As", "As", "As", "As", "In", "In", "In", "In", "In", "As", "As", "As", "As", "Sc", "As", "Al", "Al", "Al", "Ru", "Sc", "Sc", "Sc", "As", "As", "Al", "Sc", "As", "Sc", "Ru", "Sc", "Ru", "Ru", "Ru", "Ru", "Ru", "Sc", "Sc", "Sc", "Sc", "Sc", "Sc", "Sc", "Sc", "Sc", "Sc", "Sc", "Ru", "Ru", "Ru", "Ru", "Ru", "Ru", "Sc", "Sc", "Sc", "Sc", "Sc", "Sc", "Ru", "Ru", "Ru", "Ru", "Ru", "Ru"], "cartesian_positions_angstrom": [[1.122, 4.594, -15.346], [-1.05, 0.519, -15.344], [-6.542, 3.223, -15.324], [-1.732, 6.038, -15.324], [-3.723, 1.874, -15.301], [-4.53, 7.422, -15.274], [0.695, 7.418, -15.184], [-6.9, 5.999, -15.115], [-4.802, 10.176, -15.135], [-4.12, 4.668, -15.097], [-1.327, 3.298, -15.092], [-2.052, 8.82, -15.096], [2.032, 6.704, -13.106], [-5.652, 5.101, -12.957], [-4.037, 12.272, -12.95], [1.754, 9.538, -12.938], [-0.166, 5.142, -13.012], [0.026, 2.496, -12.927], [-0.782, 7.894, -12.941], [-0.773, 10.671, -12.893], [-2.659, 4.022, -12.866], [-3.478, 6.732, -12.829], [-3.482, 9.535, -12.88], [-5.9, 8.048, -12.726], [1.085, 8.045, -10.995], [-6.2, 6.657, -10.306], [2.257, 5.64, -10.307], [-2.053, 2.241, -10.334], [-6.11, 3.555, -10.137], [-2.126, 5.374, -10.09], [-1.646, 8.646, -10.105], [-3.993, 10.42, -8.722], [0.013, 2.102, -8.646], [-4.137, 2.141, -8.618], [0.074, 6.085, -8.626], [-4.161, 6.302, -8.579], [-4.225, 4.217, -7.198], [-4.059, 8.378, -7.254], [-0.024, 0.002, -7.317], [-0.006, 4.103, -7.192], [0.054, 8.255, -7.295], [-6.299, 4.159, -5.886], [-6.184, 8.319, -5.908], [2.096, 8.31, -5.916], [-2.112, 4.151, -5.885], [-2.005, 8.308, -5.898], [-2.078, 10.389, -4.298], [-6.233, 6.233, -4.298], [2.078, 6.233, -4.298], [-2.078, 2.078, -4.298], [-2.078, 6.233, -4.298], [-4.156, 2.078, -2.695], [-4.156, 6.233, -2.695], [-4.156, 10.389, -2.695], [0.0, 2.078, -2.695], [0.0, 6.233, -2.695], [-4.156, 4.156, -1.348], [-4.156, 8.311, -1.348], [0.0, 0.0, -1.348], [0.0, 4.156, -1.348], [0.0, 8.311, -1.348], [-6.233, 4.156, 0.0], [-6.233, 8.311, 0.0], [2.078, 8.311, 0.0], [-2.078, 4.156, 0.0], [-2.078, 8.311, 0.0], [-2.078, 10.389, 1.603], [-6.233, 6.233, 1.603], [2.078, 6.233, 1.603], [-2.078, 2.078, 1.603], [-2.078, 6.233, 1.603], [-4.156, 2.078, 3.206], [-4.156, 6.233, 3.206], [-4.156, 10.389, 3.206], [0.0, 2.078, 3.206], [0.0, 6.233, 3.206], [-4.156, 4.156, 4.554], [-4.156, 8.311, 4.554], [0.0, 0.0, 4.554], [0.0, 4.156, 4.554], [0.0, 8.311, 4.554], [-6.226, 4.178, 5.916], [-6.236, 8.547, 5.932], [2.066, 8.258, 5.933], [-2.065, 4.148, 5.862], [-2.08, 8.111, 5.884], [-2.022, 10.23, 7.305], [-6.111, 6.436, 7.353], [-2.033, 2.089, 7.459], [-2.09, 6.054, 7.645], [1.984, 6.346, 7.88], [-4.194, 2.249, 9.005], [0.146, 2.024, 9.04], [-4.175, 6.252, 9.183], [-3.886, 10.3, 9.273], [-6.102, 4.205, 9.466], [-0.231, 5.836, 9.52], [0.376, 8.243, 9.792], [3.154, 8.299, 9.86], [-3.098, 8.195, 10.691], [-0.912, 7.382, 11.727], [0.482, 2.219, 11.734], [-0.951, 10.058, 11.834], [-3.627, 5.65, 11.879], [-2.395, 3.198, 12.028], [-6.07, 4.239, 12.12], [-0.465, 4.976, 12.097], [-4.145, 10.852, 12.1], [-5.388, 7.956, 12.2], [1.717, 8.664, 12.315], [0.897, 3.728, 13.935], [-2.356, 7.929, 14.037], [-2.555, 10.723, 14.116], [-1.953, 5.111, 14.106], [0.122, 9.262, 14.214], [-4.77, 6.536, 14.207], [2.991, 7.883, 14.31], [0.471, 6.558, 14.254], [-4.289, 3.735, 14.35], [-1.485, 2.392, 14.444], [-7.107, 5.127, 14.489], [-5.06, 9.328, 14.485], [-0.519, 4.494, 16.5], [1.53, 8.606, 16.538], [-3.27, 5.851, 16.47], [-1.225, 9.958, 16.469], [-6.057, 7.234, 16.558], [-3.959, 11.376, 16.573], [1.883, 5.864, 16.552], [-0.169, 1.7, 16.605], [-0.893, 7.217, 16.438], [-2.935, 3.071, 16.522], [-3.616, 8.596, 16.499], [-5.692, 4.466, 16.544], [-1.552, 2.408, 18.786], [0.505, 6.535, 18.76], [-4.337, 3.746, 18.753], [-2.243, 7.914, 18.753], [-7.088, 5.146, 18.787], [-5.011, 9.295, 18.761], [0.868, 3.777, 18.784], [2.944, 7.939, 18.77], [-1.919, 5.166, 18.779], [0.187, 9.306, 18.771], [-4.649, 6.537, 18.758], [-2.59, 10.67, 18.772]]}}], "notes_on_the_results": {"notes": ["in cells 1 and 2 the two interfaces together are rich in the semiconductor's anions, as the search could choose among a face's endings and add atoms; a real contact with fewer to draw on could have another barrier", "in all of its cells the two crystals have mixed, so the interface isn't abrupt: the barrier there is that of the mixed layer found, and not of the contact's own crystal and face, and the interface energy includes the heat of that reaction, as far as this thin cell and short search let it go", "the search could add or remove atoms at the chemical potentials given, as if from a reservoir, and the interface energy includes what that gained; had the two crystals been their only source, with pure elements left over or the alloy's proportions shifted, the same cells would give 0.20 J/m², or less if those elements reacted in turn", "along (001) this ordered alloy is a stack of pure planes, and the search tried only three of each face's four endings, so which parent compound's layer meets the contact, and a surplus of up to a plane, may come from that limit or from only a slight preference"]}, "run_times": ["structure search with the learned potential PET-MAD, 5 runs (118 to 167 atoms): 354 to 776 s each on 16 vCPUs (AMD EPYC, Intel Xeon).", "r²SCAN relaxation in our DFT code, 3 runs (146 to 167 atoms): 214 to 234 s each on 16 vCPUs (AMD EPYC).", "r²SCAN single point in our DFT code (161 atoms): 422 s on 60 vCPUs (AMD EPYC).", "r²SCAN single point in our DFT code, 2 runs (146 to 167 atoms): 253 to 366 s each on 60 vCPUs (AMD EPYC)."]}